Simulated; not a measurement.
{"formula": "CuRuO4", "space_group": "Pnc2", "property": "band gap", "method": {"name": "HSE06, without phonons or spin–orbit coupling", "program": "dft", "known_error": "In our tests on 44 magnetic insulators of 3d metals, HSE06 missed the measured gap, mostly an edge of absorption, by 0.7 eV on average, and was usually too wide."}, "notes": ["HSE06's band edges were sought on its k-mesh, at points where the ground state's bands lie at or near their edges, and where its own levels pointed to a narrower gap. So a place that symmetry doesn't fix is usually taken from those bands, and is only rough.", "Coordinates of k are in the reciprocal axes of the conventional cell.", "The remaining notes are on the crystal's structure and ground state.", "r²SCAN binds monovalent Cu in oxides too weakly against divalent Cu and the metal, by about 0.1 eV for each Cu atom in our test against measurement. So it makes Cu₂O unstable against CuO and Cu, though the real one is stable.", "Without a U, r²SCAN can turn an insulating oxide or halide with moments into a metal.", "r²SCAN can give a metal moments that are too large, or that the real one lacks, and can choose the wrong order."], "caution": "Some of these results are doubtful; see the notes after them.", "structure": {"cell": {"a": 4.899, "b": 4.393, "c": 5.565}, "sites": [["Cu", "2a", 0, 0, 0], ["Ru", "2b", 0.5, 0, 0.3162], ["O", "4c", 0.1791, 0.2284, 0.2718], ["O", "4c", 0.3353, 0.745, 0.5496]], "relaxed_in": "r²SCAN", "starting_structure": "a calculated one from the Alexandria database"}, "values": {"band_gap_eV": 1.1, "gap_type": "indirect", "valence_top_at": "zone-boundary point k = (0, 0.5, 0.5)", "conduction_bottom_at": "near k = (0.25, 0.25, 0.5)", "least_direct_gap_eV": 1.2, "least_direct_gap_at": "near k = (0.1, 0.45, 0.5)"}, "ground_state": {"method": "r²SCAN", "program": "dft", "energy_above_hull_meV_per_atom": 35, "band_gap_eV": 0.0, "magnetic_order": "antiferromagnetic"}, "notes_on_the_results": {"notes": ["HSE06 can hold up moments and open a false gap in a compound of a 4d or 5d metal that is really a metal, as many ruthenates and molybdates are.", "The structure was relaxed as a metal's, since r²SCAN leaves it no gap.", "The remaining notes are on the crystal's structure and ground state.", "The ground state leaves out spin–orbit coupling, which is strong on Ru, and can change or remove the moments, and with them the order and any gap."]}, "run_times": {"this_property": ["HSE06 single point with band energies (12 atoms, 128 k-points, bands at 6 k-points, spin-polarised): 1.8 min on 16 vCPUs (Intel Xeon)."]}}